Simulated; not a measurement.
{"formula": "CaAlGeF", "space_group": "P4/nmm", "property": "electric field gradients and quadrupole couplings", "method": {"name": "r²SCAN", "program": "dft", "known_error": "In our tests on 74 crystals, 83 quadrupole couplings of various elements lay typically 10% from the measured ones, and within 25% four times in five, though small ones can be far off."}, "notes": ["The gradients are for atoms at rest. Vzz is the tensor's principal value of largest size. A coupling is the size of eQVzz/h, for the isotope's tabulated quadrupole moment Q (Stone, IAEA, INDC(NDS)-0833, 2021)."], "caution": "The crystal's structure or ground state is in some doubt; see the notes after the results.", "structure": {"origin_choice": 2, "cell": {"a": 4.002, "c": 8.962}, "sites": [["Ca", "2c", 0.25, 0.25, 0.3614], ["Al", "2a", 0.75, 0.25, 0], ["Ge", "2c", 0.25, 0.25, 0.8209], ["F", "2b", 0.75, 0.25, 0.5]], "relaxed_in": "r²SCAN", "starting_structure": "a calculated one from the Alexandria database"}, "values": {"sites": {"Ca": {"Vzz_1e21_V_per_m2": 1.28, "asymmetry": 0.0, "isotope": "43Ca", "quadrupole_coupling_size_MHz": 1.26, "highest_NQR_line_MHz": 0.27}, "Al": {"Vzz_1e21_V_per_m2": 0.065, "asymmetry": 0.0, "Vzz_axis": "along c", "isotope": "27Al", "quadrupole_coupling_size_MHz": 0.231, "highest_NQR_line_MHz": 0.069}, "Ge": {"Vzz_1e21_V_per_m2": -0.52, "asymmetry": 0.0, "isotope": "73Ge", "quadrupole_coupling_size_MHz": 2.44, "highest_NQR_line_MHz": 0.407}, "F": {"Vzz_1e21_V_per_m2": -0.163, "asymmetry": 0.0}}}, "ground_state": {"method": "r²SCAN", "program": "dft", "energy_above_hull_meV_per_atom": 42, "magnetic_order": "none"}, "notes_on_the_results": {"notes": ["By Löwdin's projections, Al's p orbital along the axis of Vzz holds 0.68 electrons, and the two across it 0.63 each on average. These counts move charge from anions to cations, so they compare only between sites with like neighbours, and to about 0.03 electron. In our tests an imbalance of under 0.2 electron followed the gradient poorly.", "The remaining notes are on the crystal's structure and ground state.", "In r²SCAN, a gap as narrow as this crystal's is often half the real one, or less."]}, "run_times": {"this_property": ["r²SCAN single point with electric field gradients (8 atoms, 294 k-points): 7 s on 4 vCPUs (AMD EPYC).", "r²SCAN single point (8 atoms, 294 k-points): 9 s on 4 vCPUs (AMD EPYC).", "Together these used 64 vCPU-seconds."]}}